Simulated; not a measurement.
{"material": "Ho on AlP(001)", "family": "semiconductors under one contact", "design": {"semiconductor": "AlP", "face": "(001)", "contact": "Ho"}, "name": "Ho on AlP(001)", "semiconductor": "AlP", "semiconductor_face": "(001)", "contact": "Ho", "contact_structure": "hcp", "contact_space_group": "P6_3/mmc", "spin": "none, so any magnetic order is left out", "terminating_element": null, "segregated_element": null, "method": "Periodic cells of alternating semiconductor and contact, each with two interfaces and its own orientation of the contact, which takes the strain. The learned potential PET-MAD chose each cell's endings and arrangement. Our DFT code then relaxed all but the semiconductor's middle in r²SCAN (PAW, 480 eV). A barrier joins r²SCAN's Fermi level to the bulk's HSE06 band edges through the electrostatic potential in that middle, with spin–orbit coupling in the valence edge. It and the interface energy are means of the cell's two interfaces. The interface energy is against the bulk semiconductor and the strained contact, whose strain energy is the learned potential's, at the chemical potentials given, which are in the middle of any range that is left free, and against the pure element for any added atoms. That with no reservoir has each cell at the potentials that favour it least, of those that the two crystals allow. A relaxation has settled once its forces are under 0.12 eV/Å and the next step promises under 0.03 eV, or once they are under 0.35 eV/Å and two steps have gained under 0.03 eV.", "check_against_measurements": {"summary": "The calculated electron barriers were compared with 84 published values, for cleanly laid metals and a few silicides on 16 semiconductors, and their difference between two semiconductors under one contact was 0.42 eV off (root mean square), or 0.38 eV without two partly finished cases. Diamond, SiC, GaN and ZnO were then set aside, as their barriers had been 0.6 to 1.2 eV off in separate checks of changing the contact, and on the other eleven it was 0.30 eV off, against 0.58 eV for predicting none, with barriers that were 0.16 eV too low on average, and nearly 0.4 eV on ZnS, ZnTe and CdTe. The difference between two contacts on one III–V crystal was worse than predicting none, and so was that between two nitrides or other such compounds on Si or Ge. On Ge, counting a later comparison, six of the seven contacts that were calculated under 0.35 eV measure 0.49 to 0.60. The ordered alloys, InAs, GaSb, AlSb, AlP, BP, BAs, BeTe, CdSe, the polar faces of CdS, compound contacts on any of these but Si and Ge, hole barriers, interface energies and the effect of changing the face are unchecked.", "properties": {"electron barrier": {"bar": "missed, with an error in a change of 0.42 eV, against a bar of 0.40 and 1.50 for predicting no change, once two partly finished cases are counted", "least_change_taken_as_resolved": "0.45 eV"}}, "failed": {"a barrier's change between two contacts on one III–V crystal": "an error in a change of 0.22 eV, against a bar of 0.40 and 0.17 for predicting no change", "a barrier's change between two nitrides or other such compounds on Si or Ge": "an error in a change of 0.36 eV, against a bar of 0.40 and 0.26 for predicting no change"}}, "notes": ["the 4f electrons of Ho are held in the core, as for a trivalent atom", "every interface is clean and at 0 K; the search lets the outer 3 to 4 Å of each crystal mix, which for a reactive metal can take up most or all of the contact, as that may be only 11 Å thick", "the search is short and can miss the lowest arrangement, and the barriers have no image lowering or band bending", "the k-mesh is shifted to leave out the zone's centre, so states at a band's very edge aren't sampled; a negative barrier means that the Fermi level lies in the band, and its size is rough", "VASP supplied the band edges' small steps from the k-mesh to the true extrema, and the spin–orbit shift", "the learned potential was given Y in place of Ho"], "caution": "Some of these results are doubtful; see the notes after them.", "electron_barrier_eV": 0.27, "hole_barrier_eV": 1.99, "hse06_band_gap_eV": 2.26, "interface_energy_J_per_m2": -2.4, "interface_energy_with_no_reservoir_J_per_m2": -1.7, "values_are": "means over the cells", "cells_without_a_result": 0, "barrier_standard_error_eV": 0.14, "barrier_standard_error_is": "from the 0.14 eV by which such a contact's cells usually scatter", "chemical_potentials_against_the_elements_eV": {"Al": -0.75, "P": -0.75, "Ho": 0.0}, "cells": [{"contact_face": "(10-10)", "contact_strains_percent": [1.1, -1.6], "area_angstrom2": 59.9, "formula": "Al36Ho28P43", "electron_barrier_eV": 0.27, "hole_barrier_eV": 1.99, "interface_energy_J_per_m2": -2.4, "k_mesh": [6, 2, 1], "largest_force_eV_per_angstrom": 0.088, "relaxation_settled": true, "thickest_mixed_layer_angstrom": 3.7, "contact_atoms": 28, "contact_atoms_over_3.6_angstrom_from_the_semiconductors": 7, "structure_from_the_learned_potential": {"lattice_angstrom": [[3.869, 3.869, 0.0], [-7.738, 7.738, 0.0], [-1.519, 2.32, 41.54]], "species": ["Ho", "Ho", "Ho", "Ho", "Ho", "Ho", "P", "P", "P", "Ho", "Ho", "Ho", "P", "P", "Ho", "Al", "Al", "Al", "Al", "P", "P", "P", "P", "Al", "Al", "Al", "Al", "P", "P", "P", "P", "Al", "Al", "Al", "Al", "P", "P", "P", "P", "Al", "Al", "Al", "Al", "P", "P", "P", "P", "Al", "Al", "Al", "Al", "P", "P", "P", "P", "Al", "Al", "Al", "Al", "P", "P", "P", "P", "Al", "Al", "Al", "Al", "P", "P", "P", "P", "Al", "Al", "Al", "Al", "P", "P", "P", "P", "Al", "Al", "Al", "Al", "Ho", "P", "P", "Ho", "P", "Ho", "Ho", "Ho", "Ho", "Ho", "Ho", "P", "P", "P", "Ho", "Ho", "Ho", "Ho", "Ho", "Ho", "Ho", "Ho", "Ho", "Ho"], "cartesian_positions_angstrom": [[-4.173, 7.587, -18.306], [-1.424, 5.205, -17.865], [1.124, 2.678, -17.893], [-3.456, 10.988, -16.579], [-0.846, 8.33, -16.489], [-2.022, 2.072, -16.042], [-5.208, 8.889, -16.1], [-2.934, 6.562, -16.019], [-0.08, 4.007, -15.822], [-5.025, 6.878, -14.144], [1.492, 2.669, -14.101], [-1.441, 5.48, -14.002], [-3.61, 3.793, -13.879], [-0.09, 0.387, -13.842], [-1.908, 2.22, -12.35], [-3.379, 7.78, -11.776], [-0.735, 7.81, -11.609], [3.321, 3.679, -11.507], [0.431, 3.827, -11.501], [-3.881, 5.841, -10.371], [0.036, 5.887, -10.276], [-3.826, 9.582, -10.248], [-0.034, 1.843, -10.229], [-1.971, 5.802, -8.948], [-5.753, 5.844, -8.901], [-5.78, 9.61, -8.887], [-1.944, 1.964, -8.804], [-1.93, 7.741, -7.572], [1.919, 3.837, -7.544], [-1.93, 3.918, -7.512], [-5.799, 7.726, -7.493], [-0.012, -0.004, -6.144], [0.001, 3.871, -6.139], [-3.883, 3.872, -6.154], [-3.846, 7.74, -6.148], [0.0, 1.935, -4.788], [0.0, 5.804, -4.788], [-3.869, 5.804, -4.788], [-3.869, 9.673, -4.788], [-1.935, 9.673, -3.42], [1.935, 1.935, -3.42], [1.935, 5.804, -3.42], [-1.935, 5.804, -3.42], [-5.804, 7.738, -2.052], [1.935, 3.869, -2.052], [-1.935, 3.869, -2.052], [-1.935, 7.738, -2.052], [-3.869, 3.869, -0.684], [-3.869, 7.738, -0.684], [0.0, 0.0, -0.684], [0.0, 3.869, -0.684], [-3.869, 5.804, 0.684], [-3.869, 9.673, 0.684], [0.0, 1.935, 0.684], [0.0, 5.804, 0.684], [1.935, 5.804, 2.052], [-1.935, 5.804, 2.052], [-5.804, 5.804, 2.052], [1.935, 1.935, 2.052], [-1.935, 3.869, 3.42], [-1.935, 7.738, 3.42], [-5.804, 7.738, 3.42], [1.935, 3.869, 3.42], [0.0, 0.0, 4.788], [0.0, 3.869, 4.788], [-3.869, 3.869, 4.788], [-3.869, 7.738, 4.788], [0.014, 1.937, 6.194], [-0.013, 5.797, 6.154], [-3.861, 5.794, 6.19], [-3.885, 9.685, 6.153], [-1.967, 9.662, 7.498], [1.907, 5.793, 7.504], [-1.908, 5.767, 7.55], [1.965, 1.977, 7.552], [-1.961, 7.732, 8.897], [-5.749, 7.74, 8.884], [-1.91, 3.799, 8.955], [1.909, 3.928, 8.986], [-3.888, 4.403, 10.103], [0.08, 0.557, 10.08], [-3.856, 7.094, 10.155], [-0.002, 3.506, 10.423], [1.821, 5.643, 11.793], [-4.006, 11.443, 12.357], [-0.036, 7.526, 12.387], [-1.971, 5.604, 12.511], [-3.932, 7.637, 12.463], [-5.954, 9.546, 12.471], [-1.986, 9.539, 12.565], [-0.113, 3.708, 15.512], [3.743, 3.791, 15.187], [-0.04, 7.538, 15.216], [-3.942, 7.614, 15.326], [-5.921, 9.58, 15.169], [-1.99, 5.631, 15.25], [-2.007, 9.548, 15.352], [-2.256, 5.218, 17.957], [-5.771, 5.77, 18.162], [-1.974, 1.826, 18.128], [1.848, 1.944, 17.89], [-1.459, 6.472, 20.586], [-4.149, 8.367, 20.294], [0.482, 3.69, 20.301], [-4.875, 5.605, 21.802], [0.095, 0.194, 20.816], [-2.28, 3.01, 21.68]]}, "structure_relaxed_in_r2scan": {"lattice_angstrom": [[3.869, 3.869, 0.0], [-7.738, 7.738, 0.0], [-1.448, 2.16, 41.18]], "species": ["Ho", "Ho", "Ho", "Ho", "Ho", "Ho", "P", "P", "P", "Ho", "Ho", "Ho", "P", "P", "Ho", "Al", "Al", "Al", "Al", "P", "P", "P", "P", "Al", "Al", "Al", "Al", "P", "P", "P", "P", "Al", "Al", "Al", "Al", "P", "P", "P", "P", "Al", "Al", "Al", "Al", "P", "P", "P", "P", "Al", "Al", "Al", "Al", "P", "P", "P", "P", "Al", "Al", "Al", "Al", "P", "P", "P", "P", "Al", "Al", "Al", "Al", "P", "P", "P", "P", "Al", "Al", "Al", "Al", "P", "P", "P", "P", "Al", "Al", "Al", "Al", "Ho", "P", "P", "Ho", "P", "Ho", "Ho", "Ho", "Ho", "Ho", "Ho", "P", "P", "P", "Ho", "Ho", "Ho", "Ho", "Ho", "Ho", "Ho", "Ho", "Ho", "Ho"], "cartesian_positions_angstrom": [[-4.226, 7.62, -18.202], [-1.448, 5.292, -17.778], [1.101, 2.828, -17.832], [-3.488, 11.037, -16.627], [-0.895, 8.382, -16.421], [-2.108, 2.128, -16.089], [-5.293, 9.018, -16.093], [-2.96, 6.592, -15.946], [-0.165, 4.051, -15.736], [-5.033, 7.103, -14.236], [1.423, 2.733, -14.111], [-1.546, 5.525, -13.949], [-3.598, 3.708, -13.899], [-0.127, 0.416, -13.849], [-1.913, 2.173, -12.418], [-3.355, 7.693, -11.79], [-0.694, 7.782, -11.627], [3.328, 3.68, -11.519], [0.437, 3.796, -11.42], [-3.848, 5.795, -10.352], [0.056, 5.861, -10.263], [-3.812, 9.548, -10.302], [-0.03, 1.813, -10.208], [-1.956, 5.774, -8.945], [-5.75, 5.829, -8.932], [-5.754, 9.597, -8.929], [-1.934, 1.957, -8.805], [-1.924, 7.73, -7.578], [1.935, 3.82, -7.555], [-1.914, 3.898, -7.493], [-5.785, 7.718, -7.508], [0.002, -0.006, -6.164], [0.022, 3.865, -6.148], [-3.88, 3.871, -6.166], [-3.84, 7.737, -6.166], [0.0, 1.935, -4.788], [0.0, 5.804, -4.788], [-3.869, 5.804, -4.788], [-3.869, 9.673, -4.788], [-1.935, 9.673, -3.42], [1.935, 1.935, -3.42], [1.935, 5.804, -3.42], [-1.935, 5.804, -3.42], [-5.804, 7.738, -2.052], [1.935, 3.869, -2.052], [-1.935, 3.869, -2.052], [-1.935, 7.738, -2.052], [-3.869, 3.869, -0.684], [-3.869, 7.738, -0.684], [0.0, 0.0, -0.684], [0.0, 3.869, -0.684], [-3.869, 5.804, 0.684], [-3.869, 9.673, 0.684], [0.0, 1.935, 0.684], [0.0, 5.804, 0.684], [1.935, 5.804, 2.052], [-1.935, 5.804, 2.052], [-5.804, 5.804, 2.052], [1.935, 1.935, 2.052], [-1.935, 3.869, 3.42], [-1.935, 7.738, 3.42], [-5.804, 7.738, 3.42], [1.935, 3.869, 3.42], [0.0, 0.0, 4.788], [0.0, 3.869, 4.788], [-3.869, 3.869, 4.788], [-3.869, 7.738, 4.788], [0.006, 1.937, 6.19], [-0.01, 5.804, 6.133], [-3.884, 5.802, 6.195], [-3.886, 9.682, 6.143], [-1.994, 9.684, 7.536], [1.894, 5.803, 7.519], [-1.906, 5.789, 7.536], [1.964, 1.986, 7.559], [-1.974, 7.735, 8.907], [-5.799, 7.774, 8.913], [-1.9, 3.842, 8.904], [1.883, 3.922, 8.973], [-3.874, 4.375, 10.098], [0.007, 0.598, 10.127], [-3.886, 7.091, 10.163], [-0.04, 3.564, 10.423], [1.885, 5.593, 12.194], [-3.959, 11.374, 12.377], [0.003, 7.516, 12.379], [-1.937, 5.611, 12.468], [-3.892, 7.625, 12.465], [-5.918, 9.498, 12.51], [-1.942, 9.511, 12.571], [-0.087, 3.654, 15.441], [3.777, 3.771, 15.182], [0.004, 7.528, 15.179], [-3.909, 7.586, 15.255], [-5.864, 9.544, 15.202], [-1.935, 5.609, 15.169], [-1.975, 9.52, 15.284], [-2.245, 5.186, 17.875], [-5.703, 5.721, 18.061], [-1.967, 1.847, 18.022], [1.86, 1.926, 17.928], [-1.405, 6.462, 20.406], [-4.014, 8.228, 20.142], [0.436, 3.794, 20.169], [-4.873, 5.581, 21.617], [0.095, 0.138, 20.638], [-2.256, 3.04, 21.503]]}}], "notes_on_the_results": {"known_limit": "Where our DFT code holds a lanthanide's 4f shell in the core, it uses pslibrary's PAW files with an added f projector. That projector was set by agreement with VASP, so a repeat in VASP isn't wholly independent. ", "notes": ["in cell 1 the two interfaces together are rich in the semiconductor's anions, as the search could choose among a face's endings and add atoms; a real contact with fewer to draw on could have another barrier", "in its cell the two crystals have mixed, so the interface isn't abrupt: the barrier there is that of the mixed layer found, and not of the contact's own crystal and face, and the interface energy includes the heat of that reaction, as far as this thin cell and short search let it go", "the search could add or remove atoms at the chemical potentials given, as if from a reservoir, and the interface energy includes what that gained; had the two crystals been their only source, with pure elements left over, the same cells would give −1.70 J/m², or less if those elements reacted in turn", "in cell 1 the thin contact has sheared, changed its structure or lost its order, as most atoms in its middle have left its crystal's sites, and the interface energy includes what that gained"]}, "run_times": ["structure search with the learned potential PET-MAD, 2 runs (101 to 107 atoms): 321 to 441 s each on 16 vCPUs (Intel Xeon).", "r²SCAN relaxation in our DFT code (107 atoms): 200 s on 16 vCPUs (Intel Xeon).", "r²SCAN single point in our DFT code (107 atoms): 392 s on 16 vCPUs (AMD EPYC)."]}